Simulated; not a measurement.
{"formula": "ZnPSeS2", "space_group": "C2/m", "property": "refractive index and optical absorption", "method": {"name": "r²SCAN+rVV10 by independent particles, moved to HSE06's gap, without excitons, local fields, phonons or spin–orbit coupling", "program": "dft", "known_error": "In our tests on 54 crystals with direct gaps over 1.2 eV, it missed the refractive index measured below the gap by 3% on average, while Abbe numbers were about a quarter too high, and absorption near the edge was often only half the measured."}, "notes": ["Local fields would lower the index and the absorption most for light polarised perpendicular to its layers. In our tests on four layered semiconductors, that index less the one within the layers was 0.2 to 0.6 too high, so a large birefringence may be half the real one, and a small one many times too small or of the wrong sign.", "The onsets share the error of HSE06's gap. In our tests on 150 semiconductors to which it gave 1 to 4 eV, HSE06 missed the measured gap by 0.3 eV on average, and was up to about 1 eV too narrow in ionic ones.", "Coordinates of k are in the reciprocal axes of the conventional cell.", "The remaining notes are on the crystal's structure and ground state.", "The gap in r²SCAN+rVV10 is typically 20 to 30% too narrow, by our tests."], "structure": {"cell": {"a": 6.109, "b": 10.396, "c": 6.917, "beta": 106.89}, "sites": [["Zn", "4g", 0, 0.1693, 0], ["P", "4i", 0.4376, 0, 0.8336], ["Se", "4i", 0.2464, 0, 0.2564], ["S", "8j", 0.2442, 0.3345, 0.2394]], "relaxed_in": "r²SCAN+rVV10", "starting_structure": "a calculated one, made by putting other elements into a structure from the Materials Project or the Crystallography Open Database and relaxing it with the learned potential PET-OMat"}, "values": {"refractive_index_at_long_wavelengths": 2.57, "electronic_permittivity": 6.62, "refractive_index_at_589_nm": 2.72, "refractive_index_at_589_nm_by_polarisation": {"perpendicular to the ab plane": 2.41, "along b": 2.85, "along a": 2.88}, "birefringence_at_long_wavelengths": 0.382, "birefringence_at_589_nm": 0.467, "abbe_number": 14, "onset_of_direct_absorption_at_1_per_μm_eV": 3.35, "onset_above_band_gap_eV": 0.56, "onset_of_direct_absorption_at_10_per_μm_eV": 3.87, "direct_absorption_at_589_nm_per_μm": 0, "efficiency_of_an_ideal_solar_cell_0.5_μm_thick_by_direct_absorption_percent": 1.9}, "ground_state": {"method": "r²SCAN+rVV10", "program": "dft", "energy_above_hull_meV_per_atom": 5, "magnetic_order": "none"}, "notes_on_the_results": {"notes": ["Every transition is moved up by 0.69 eV, which makes the least direct gap 3.09 eV, as in HSE06. The band gap in HSE06 is 2.79 eV, and without phonons nothing is absorbed between the two.", "The transition across r²SCAN+rVV10's least direct gap, at a point near k = (0.31, 1, −0.31), is weak: its Kane energy 2|p|²/m is 0.11 eV, as a mean over polarisations. The first transition at that point whose mean Kane energy is 1 eV or more lies 1.10 eV higher.", "Some polarisation reaches 1 per μm at 3.28 eV, and at 3.49 eV all of them do, a spread of 0.21 eV. The first polarisation lies nearly perpendicular to the bc plane and the last perpendicular to the ab plane, 83° apart.", "Up to 10 eV, the mean ε₂, smoothed, has peaks of 10 at 4.8 eV, 9.6 at 6.1 eV and 9.9 at 7.7 eV.", "Sunlight (AM1.5G) offers 3.2 mA/cm² above the band gap of 2.79 eV, of which a film 500 nm thick on a mirror, with no reflection at its front, absorbs 0.8 by direct transitions. With only the radiative loss of a perfect absorber with that gap, a film's efficiency would be 1.9%."]}, "run_times": {"this_property": ["HSE06 single point with band energies (10 atoms, 48 k-points, bands at 7 k-points): 20 s on 16 vCPUs (AMD EPYC).", "r²SCAN+rVV10 single point with independent-particle optics, 2 runs (10 atoms, 100 k-points): 31 s (1 k-point for the optics, 17 empty bands) and 5.9 min (41 empty bands) on 4 vCPUs (AMD EPYC).", "Together these used 31 vCPU-minutes."]}}